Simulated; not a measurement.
{"formula": "SrTeSe2", "space_group": "Pm", "property": "point defect", "of": {"defect": "Cl on Se's site", "site": ["Se", "2c", 0.5133, 0.2546, 0.1405]}, "method": {"name": "HSE06 supercell at one k-point, with the atoms held where r²SCAN+rVV10 left them after a search in PBEsol, and corrected for its size", "program": "VASP 6.6.1, with our DFT code for the band gap and the permittivities, and pydefect 0.10.1 for the correction"}, "notes": ["Charges from +1 to −1 were calculated, in a supercell of 48 atoms whose images lie 11.5 Å apart. There, at one mean-value k-point, away from Γ, VASP relaxed eleven defect structures with PBEsol, and then, with r²SCAN+rVV10, the best at each charge that the defect held. A relaxation stops, often at its first step in the second functional, once it is predicted to gain under 4 meV more in the first or 8 meV in the second, and that gain is counted. One that runs out of steps may have up to 50 meV left. The size correction (after Kumagai and Oba) uses a static permittivity of 9 to 41 by axis. Of two sites it is on the one that is lowest at a charge of +1, by 0.14 eV in PBEsol. Its other charges were started only there, and on another site its levels may differ.", "Only the nearest neighbours are listed, so longer bonds may be left out.", "A shallow level's depth isn't the hybrid's own, since the model takes its mass and permittivity from the study in r²SCAN.", "The remaining notes are on the crystal's structure and ground state.", "Without spin–orbit coupling, a narrow gap in r²SCAN+rVV10 of a compound of Sb, Te, Hg or Tl can be too wide as well as too narrow.", "With spin–orbit coupling a gap in r²SCAN+rVV10 is usually too narrow, so it needn't be nearer the real one than the gap without."], "caution": "Some of these results are doubtful; see the notes after them.", "structure": {"cell": {"a": 4.434, "b": 7.746, "c": 7.077, "beta": 92.34}, "sites": [["Sr", "1a", 0, 0, 0], ["Sr", "1b", 0.0126, 0.5, 0.3013], ["Te", "1a", 0.2559, 0, 0.4734], ["Te", "1b", 0.3258, 0.5, 0.8731], ["Se", "2c", -0.0094, 0.25, 0.6492], ["Se", "2c", 0.5133, 0.2546, 0.1405]], "relaxed_in": "r²SCAN+rVV10", "starting_structure": "a calculated one from the Alexandria database"}, "values": {"host_band_gap_eV": 0.94, "stable_charges": [1, 0], "transition_levels": [{"charges": "+1/0", "above_valence_band_eV": 0.94, "below_conduction_band_eV": 0.0, "kind": "shallow donor"}]}, "ground_state": {"method": "r²SCAN+rVV10", "program": "our DFT code", "energy_above_hull_meV_per_atom": 56, "magnetic_order": "none"}, "notes_on_the_results": {"notes": ["VASP then ran HSE06 on two of the defect's structures and on the perfect cell, with the atoms held. Those are the states that were stable in r²SCAN or might become so, and the hybrid hasn't tested any other charge. The valence-band top is the perfect cell's highest level, moved by r²SCAN's step from its k-point to the true top, and the gap of 0.9 eV is HSE06's by our DFT code. These values leave out spin–orbit coupling, which narrows the ground state's gap by 0.12 eV.", "As the Fermi level rises through the gap, the defect's charge goes from +1 to 0. (+1/0) is shallow: no deeper state of its electron was found, and a hydrogen-like model with a calculated band mass of 0.28 free-electron masses binds it by under 0.01 eV. No negative state was found to be stable in the gap.", "Counting from the valence-band top, the study from r²SCAN+rVV10's energies, in the same gap, has (+1/0) shallow, under 0.01 eV from the conduction-band bottom by a hydrogen-like model.", "At a charge of +1, it has 4 Sr at 3.03 to 3.25 Å and 2 Te at 3.18 to 3.44 Å, where Se had 2 Te at 2.79 to 3.31 Å and 4 Sr at 3.10 to 3.17 Å.", "In HSE06 some of the charge is in a band at a charge of 0, so that state is left out.", "At a charge of −1 the extra electrons spread widely from each of the search's usual starting structures that settled in PBEsol, whose conduction band lies too low. So four distorted starting structures were relaxed again at a k-point where that band lies 0.35 eV higher. None gave a settled structure with those electrons localised in the gap. A DX centre isn't ruled out.", "These further numbers aren't settled. A state at a charge of 0 isn't counted, since some of the charge is in a band. If it is counted, then by HSE06's own states, at +1 and 0, (+1/0) lies 0.16 eV inside the conduction band. The energy of so spread an electron depends on the cell. At its one k-point, the perfect crystal's lowest empty level lies 0.30 eV above the conduction-band bottom, and the electron gains up to 0.09 eV by exchange with itself."], "on_the_method": {"known_error": "Twenty donors' levels were 0.13 eV from measured ones on average, but the eight deeper than 0.1 eV were 0.3 off and the worst 1.2."}}, "run_times": {"this_property": ["Our DFT code, r²SCAN single point, 2 runs (8 atoms): 14 s (45 k-points) and 21 s (168 k-points) on 4 vCPUs (AMD EPYC).", "Our DFT code, r²SCAN single point with band energies (8 atoms, 90 k-points, bands at 176 k-points): 17 s on 16 vCPUs (AMD EPYC).", "Our DFT code, r²SCAN single point with band energies, 2 runs (8 atoms, 90 k-points): 19 s (bands at 20 k-points) and 25 s (bands at 30 k-points) on 4 vCPUs (AMD EPYC).", "Our DFT code, HSE06 single point with band energies (8 atoms, 72 k-points, bands at 4 k-points): 2.3 min on 16 vCPUs (AMD EPYC).", "Our DFT code, r²SCAN single point with band energies (8 atoms, 84 k-points, bands at 4 k-points): 17 s on 4 vCPUs (Intel Xeon).", "Our DFT code, r²SCAN DFPT Γ-point phonons, permittivity and Born charges with their ground state (8 atoms, 90 k-points, 420-point k-mesh for the density and further k-points of its own for the field's response): 90 s on 16 vCPUs (AMD EPYC).", "pydefect, finite-size charge corrections, 11 runs: 2 s each on 4 vCPUs (AMD EPYC), summing to 22 s.", "Its runs, timed or not, include those on the perfect crystal, and the semilocal search for the defect's structures."]}}